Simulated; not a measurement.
{"formula": "Ag2Mn(BO3)2", "space_group": "R-3", "property": "phonon spectrum", "method": {"name": "harmonic phonons by finite displacements in r²SCAN+U", "program": "The DFT code for the forces and phonopy 4.13 for the interpolation, with our own scripts for the force constants and sums", "known_error": "In our tests of r²SCAN on magnetic insulators, mostly with a U, the highest optical frequency at Γ, without any longitudinal shift, was typically 1% from the measured one and at worst 35% (17 crystals), and the entropy, which lacks the spins' part, up to 22% too low (4)."}, "notes": ["The force constants are from frozen waves at 4 distinct wavevectors, on a superlattice that is at least 9 Å across.", "The LO–TO splitting is from Born charges and ε∞ found by perturbation theory with PBEsol+U, on the crystal as relaxed in PBEsol+U, with a U of 3.9 eV on Mn, so the longitudinal modes and the highest frequency are less sure than the rest.", "The optical frequencies at Γ are without the shift of the longitudinal modes.", "On a superlattice under 10 Å across the displacements may be off by 5% or more, since it has few of the long waves on which they rest.", "The sums over the modes are given whether or not the crystal survives to each temperature, and leave out anharmonicity, thermal expansion and the spins' part.", "An instability between the calculated wavevectors could be missed, as could a weak one to a uniform strain.", "The Debye temperature is that of a Debye spectrum with the same mean frequency, and can lie far from the usual one, which rests on the sound waves.", "The dispersion's lines are in the reciprocal axes of the conventional cell, and run from Γ up to the wave that doubles the primitive cell. A point with * is interpolated, which is least sure for the lowest branches, and can make a real mode imaginary. At ζ = 0 the longitudinal modes have their shift for that direction. On a superlattice under 10 Å across, a low mode with * can be off by half or more, as one was in our test of HfVGe.", "Wavevectors q are in the reciprocal axes of the conventional cell.", "The remaining notes are on the crystal's structure and ground state.", "In our tests on oxides, the gap in r²SCAN with a U missed measured ones by 0.5 eV on average, and was about as often too wide as too narrow.", "r²SCAN+U can choose the wrong magnetic order, or give one to a crystal that really has none."], "structure": {"cell": {"a": 4.819, "c": 17.269}, "sites": [["Ag", "6c", 0, 0, 0.1908], ["Mn", "3a", 0, 0, 0], ["B", "6c", 0, 0, 0.3938], ["O", "18f", 0.0221, 0.4165, 0.2689]], "relaxed_in": "r²SCAN+U (U = 1.7 eV on Mn)", "starting_structure": "a calculated one from the Open Quantum Materials Database"}, "values": {"has_imaginary_modes": false, "highest_frequency_cm-1": 1307, "optical_frequencies_at_gamma_cm-1": [90, 100, 100, 106, 106, 144, 183, 183, 269, 269, 274, 314, 378, 378, 396, 422, 422, 436, 607, 607, 621, 621, 702, 721, 952, 955, 1170, 1170, 1207, 1207], "highest_longitudinal_frequency_at_gamma_cm-1": 1267, "frequencies_at_zone_boundary_cm-1": {"q = (0, 0, 3/2)": [42, 42, 63, 63, 89, 119, 121, 121, 154, 189, 189, 274, 274, 274, 313, 374, 374, 390, 424, 424, 467, 608, 608, 620, 620, 715, 734, 950, 961, 1170, 1170, 1206, 1206], "q = (1/2, 0, 1/2)": [58, 69, 77, 87, 100, 103, 132, 181, 182, 214, 250, 262, 287, 310, 331, 355, 363, 385, 391, 402, 447, 587, 613, 616, 640, 695, 718, 944, 955, 1182, 1188, 1206, 1307], "q = (0, 1/2, 1)": [60, 66, 84, 85, 105, 109, 134, 171, 186, 220, 244, 271, 286, 309, 337, 341, 359, 390, 396, 402, 443, 585, 609, 618, 645, 708, 709, 946, 952, 1187, 1199, 1201, 1282]}, "dispersion_cm-1": {"(ζ, 0, 0)": {"ζ = 0": [0, 0, 0, 90, 100, 100, 106, 115, 144, 183, 183, 269, 272, 274, 314, 378, 378, 396, 422, 436, 465, 607, 607, 621, 624, 702, 721, 952, 955, 1170, 1207, 1207, 1267], "ζ = 3/4*": [58, 66, 82, 90, 93, 100, 133, 145, 189, 201, 220, 252, 274, 291, 315, 359, 376, 386, 410, 427, 459, 600, 609, 619, 626, 706, 721, 946, 953, 1180, 1199, 1203, 1257], "ζ = 3/2": [60, 66, 84, 85, 105, 109, 134, 171, 186, 220, 244, 271, 286, 309, 337, 341, 359, 390, 396, 402, 443, 585, 609, 618, 645, 708, 709, 946, 952, 1187, 1199, 1201, 1282]}, "(ζ, ζ, 0)": {"ζ = 0": [0, 0, 0, 90, 100, 100, 106, 115, 144, 183, 183, 269, 272, 274, 314, 378, 378, 396, 422, 436, 465, 607, 607, 621, 624, 702, 721, 952, 955, 1170, 1207, 1207, 1267], "ζ = 1/3*": [59, 74, 75, 88, 103, 108, 158, 189, 197, 252, 253, 273, 274, 280, 302, 361, 363, 389, 404, 408, 415, 606, 616, 618, 623, 701, 713, 946, 948, 1184, 1211, 1212, 1278], "ζ = 1/2": [60, 66, 84, 85, 105, 109, 134, 171, 186, 220, 244, 271, 286, 309, 337, 341, 359, 390, 396, 402, 443, 585, 609, 618, 645, 708, 709, 946, 952, 1187, 1199, 1201, 1282]}, "(0, 0, ζ)": {"ζ = 0": [0, 0, 0, 90, 100, 100, 106, 106, 181, 183, 183, 269, 269, 274, 316, 378, 378, 396, 422, 422, 452, 607, 607, 621, 621, 717, 721, 952, 958, 1170, 1170, 1207, 1207], "ζ = 3/4*": [25, 25, 74, 80, 80, 91, 117, 117, 173, 186, 186, 271, 271, 274, 314, 376, 376, 392, 423, 423, 460, 608, 608, 621, 621, 715, 728, 951, 959, 1170, 1170, 1207, 1207], "ζ = 3/2": [42, 42, 63, 63, 89, 119, 121, 121, 154, 189, 189, 274, 274, 274, 313, 374, 374, 390, 424, 424, 467, 608, 608, 620, 620, 715, 734, 950, 961, 1170, 1170, 1206, 1206]}}, "density_of_states": {"bin_width_cm-1": 100, "percent_of_modes": [14, 14, 14, 14, 8, 1, 12, 5, 0, 6, 0, 5, 7, 0]}, "mean_frequency_cm-1": 472, "mean_frequency_by_element_cm-1": {"Ag": 91, "Mn": 335, "B": 859, "O": 494}, "debye_temperature_of_the_mean_frequency_K": 906, "widest_gap_cm-1": 210, "branch_groups": [{"branches": 21, "range_cm-1": [0, 467], "kinetic_energy_percent": {"O": 52, "Ag": 29, "Mn": 13}}, {"branches": 4, "range_cm-1": [585, 645], "kinetic_energy_percent": {"O": 86}}, {"branches": 2, "range_cm-1": [695, 734], "kinetic_energy_percent": {"B": 68, "O": 30}}, {"branches": 2, "range_cm-1": [944, 961], "kinetic_energy_percent": {"O": 99}}, {"branches": 4, "range_cm-1": [1170, 1307], "kinetic_energy_percent": {"B": 73, "O": 27}}], "zero_point_energy_meV_per_atom": 87.8, "vibrational_free_energy_meV_per_atom": {"50 K": 88, "100 K": 86, "200 K": 76, "298 K": 60, "600 K": -22, "1000 K": -182}, "vibrational_entropy_J_per_K_mol_atoms": {"50 K": 1.9, "100 K": 5.7, "200 K": 12.9, "298 K": 18.9, "600 K": 32.4, "1000 K": 44.0}, "isochoric_heat_capacity_J_per_K_mol_atoms": {"50 K": 3.6, "100 K": 7.6, "200 K": 13.3, "298 K": 16.7, "600 K": 21.6, "1000 K": 23.6}, "isochoric_specific_heat_at_298_K_J_per_g_K": 0.474, "mean_on_site_force_constant_N_per_m": {"Ag": 64, "Mn": 440, "B": 560, "O": 314}, "rms_displacement_along_one_axis_at_298_K_Å": {"Ag": 0.106, "Mn": 0.065, "B": 0.075, "O": 0.087}, "rms_displacement_along_one_axis_at_0_K_Å": {"Ag": 0.044, "Mn": 0.036, "B": 0.052, "O": 0.056}, "rms_displacement_by_axis_at_298_K_Å": {"Ag": {"c": 0.102, "perpendicular to c": 0.108}, "Mn": {"c": 0.075, "perpendicular to c": 0.059}, "B": {"c": 0.086, "perpendicular to c": 0.069}, "O": {"c": 0.104, "perpendicular to c": 0.077}}}, "ground_state": {"method": "r²SCAN+U", "program": "dft", "energy_above_hull_meV_per_atom": 45, "magnetic_order": "antiferromagnetic"}, "notes_on_the_results": {"notes": ["The zone's boundary is listed only where a wave doubles the cell. The softest mode there has 40% of its kinetic energy on O, 26% on Ag and 25% on Mn, and moves the atoms mostly perpendicular to c.", "The forces are those of its calculated antiferromagnetic order at 0 K.", "The remaining notes are on the crystal's structure and ground state.", "The crystal's relaxation began in space group P-1 with 11 atoms in the primitive cell, and ended within 0.03 Å of the higher symmetry of space group R-3."]}, "run_times": {"this_property": ["r²SCAN+U single point, 55 runs (spin-polarised): from 10 s (22 atoms, 100 k-points) to 51 s (44 atoms, 50 k-points) on 16 vCPUs (AMD EPYC), summing to 28 min.", "PBEsol+U single point (22 atoms, 40 k-points, spin-polarised): 14 s on 4 vCPUs (AMD EPYC).", "PBEsol+U relaxation, 2 runs (22 atoms, spin-polarised): 13 s (40 k-points, 6 steps) and 23 s (192 k-points, 2 steps) on 16 vCPUs (AMD EPYC).", "PBEsol+U single point with band energies, 3 runs (22 atoms, 192 k-points, spin-polarised): from 21 s (bands at 15 k-points) to 35 s (bands at 164 k-points) on 16 vCPUs (AMD EPYC), summing to 87 s.", "PBEsol+U DFPT permittivity and Born charges with their ground state (22 atoms, 112 k-points, 480-point k-mesh for the field's response in a reduced basis, spin-polarised): 10 min on 32 vCPUs (AMD EPYC).", "phonopy, phonon spectrum and thermal properties from given force constants (11 atoms): 7 s on 4 vCPUs (AMD EPYC).", "phonopy, phonon density of states from given force constants (11 atoms): 4 s on 4 vCPUs (AMD EPYC).", "phonopy, phonon dispersion from given force constants (11 atoms): 1 s on 4 vCPUs (AMD EPYC).", "Together these used 14 vCPU-hours."]}}